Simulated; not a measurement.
{"property": "how strain changes a hop's barrier", "host": "zinc-blende AlAs", "formula": "AlAs", "defect": "Ti on a site of Al paired with a vacancy of Al", "symbol": "Ti_Al–v_Al", "method": "Plane-wave PAW DFT, in a supercell of 256 sites with one k-point away from Γ, Gaussian smearing of 0.01 eV and no symmetry, at 0 K and without vibrations, dispersion or spin–orbit coupling. The starts are the lowest form and the highest saddle of the lowest path for long-range travel that a search with elastic bands had found in r²SCAN, without strain and with an older build. That path keeps the vacancy within 5.6 Å of the guest. r²SCAN relaxed the atoms to 0.005 eV/Å without strain, and to 0.01 at each strain of the series. The saddle, to twice those forces, came from a minimum-mode search that tested its curvature and order once but not its ends, and was mostly followed by relaxations across that mode and our own Newton steps along it. HSE06 and PBEsol each moved the atoms again, without strain. Each method has its own lattice and elastic constants, and its cutoff's middle is 450 eV in r²SCAN, 390 eV in HSE06 and 390 eV in PBEsol. Each relaxed cell was searched for lower electronic states. A strained one starts from the unstrained structure and magnetic order, so another form may come lower under strain. Dipoles come from the stress less the perfect supercell's, averaged over the defect's own symmetry. Charged formation energies have Kumagai and Oba's correction, with r²SCAN's static permittivity and its slope in the strain. Their dipoles take the band edge's own slope, in place of the program's estimated offset. A barrier is a plain difference of energies.", "known_error": "This kind missed its check against measurements. The main methods missed five measured migration volumes, all small, by 93% of their mean size on average. Only one was in a host with a gap, germanium, where r²SCAN has the right sign but over twice the size. No saddle's anisotropy was checked. A migration volume can depend on the supercell's size, mostly in oxides and Ge. In r²SCAN a larger supercell changed 13 of 77 migration volumes by over 10% and 0.5 Å³, with a median of 19% among those. Ten of them were among the 32 in oxides, and two among the five in Ge.", "definitions": "Strain and stress are positive in tension. The conventional cell's a lies along x and its b in the plane of x and y, and tensors are listed as xx, yy, zz, yz, xz and xy. The elastic dipole is minus the formation energy's slope in the strain, with the atoms' chemical potentials fixed. The relaxation volume is that energy's slope in the pressure, where 1 Å³ is 6.24 meV/GPa. It's the crystal's change of volume at a fixed number of sites. An atom's listed neighbours are only its nearest, and may leave out bonds that are over about a tenth longer. So these volumes and the series leave out the new site that a vacancy's atom may take elsewhere, which its formation volume and enthalpy would include. A charged defect's values depend on where its electrons go, and have the Fermi level tied to the valence band's top unless they name the conduction band. Where a strain splits either edge, dipoles and slopes take its mean. The barrier is the saddle's energy over the lowest form's, which needn't lie beside it, and leaves out the defect's formation. The migration dipole is the saddle's less the mean over the lowest form's orientations, and a positive migration volume means that pressure raises the barrier. Under biaxial strain the crystal is a film on the named plane with a free face, and under uniaxial stress a bar along the named direction with free sides, both by linear elasticity. Slopes are for the printed orientation under each equivalent plane or direction. The series takes at each sign the one that lowers the energy most, as if the defect could turn, and does so for the form and the saddle separately, so it gives the easiest copy of this hop, which needn't be enough for long-range travel. The barrier's slopes hold only while a strain splits the lowest form's orientations by less than kT.", "notes": ["This charge needn't be the stable one at a given Fermi level.", "At a biaxial strain of +2% in r²SCAN, the saddle may have changed its form, as an atom moved 0.41 Å."], "host_crystal": {"space_group": "F-43m", "a_b_c_Å": {"r²SCAN": [5.679, 5.679, 5.679], "HSE06": [5.683, 5.683, 5.683], "PBEsol": [5.674, 5.674, 5.674]}, "volume_per_atom_Å3": {"r²SCAN": 22.89, "HSE06": 22.94, "PBEsol": 22.84}, "bulk_modulus_GPa": {"r²SCAN": 76, "HSE06": 76, "PBEsol": 72}, "elastic_constants_in_r²SCAN_GPa": {"C11": 116, "C12": 55, "C44": 58}, "band_gap_eV": {"r²SCAN": 1.81, "HSE06": 2.09, "PBEsol": 1.34}, "gap_under_pressure_meV_per_GPa": {"r²SCAN": -19.6, "HSE06": -21.4, "PBEsol": -23.3}}, "lowest_form": {"charge": -2, "net_spin_μB": 0, "structure_in_r²SCAN": {"point_group_within_0.04_Å": "m", "in_words": "One Ti has 4 As at 2.37 to 2.52 Å, and lies on a site of Al, which in the perfect crystal has 4 neighbours at a mean 2.46 Å. A site of Al, which in the perfect crystal has 4 neighbours at a mean 2.46 Å, is empty, with 3 As at 2.23 to 2.24 Å and 1 As at 2.49 Å from its middle.", "nearest_atoms_Å": ["Ti 1.40 -1.40 0.00", "As -2.68 2.68 1.30", "As -2.70 0.10 -1.28", "As -0.10 2.70 -1.28", "As 0.05 -0.05 1.40", "As 2.86 0.04 -1.44", "As -0.04 -2.86 -1.44", "As 2.86 -2.86 1.44"]}, "Bader_charges_and_volumes_in_r²SCAN": "Ti +1.53 e and 12.4 Å³; the perfect host's Al +2.11 e and 7.2 Å³; the perfect host's As -2.11 e and 38.6 Å³", "elastic_dipole_eV": {"r²SCAN": [-2.9, -2.9, -2.7, 0.1, -0.1, 1.4], "HSE06": [-3.4, -3.4, -3.3, 0.0, 0.0, 1.4], "PBEsol": [-5.9, -5.9, -5.7, 0.0, 0.0, 1.1]}, "relaxation_volume_Å3": {"r²SCAN": -6.0, "HSE06": -7.2, "PBEsol": -12.9}, "relaxation_volume_with_the_Fermi_level_at_the_conduction_band_Å3": {"r²SCAN": 0.3, "HSE06": -0.3, "PBEsol": -5.5}}, "saddle": {"charge": -2, "net_spin_μB": 0, "structure_in_r²SCAN": {"point_group_within_0.04_Å": "m", "in_words": "One Ti has 4 As at 2.40 to 2.52 Å and 1 Al at 3.08 Å, and lies on a site of Al, which in the perfect crystal has 4 neighbours at a mean 2.46 Å. One Al lies between the sites, with 1 As at 2.32 Å, 2 As at 2.65 Å and 1 Ti at 3.08 Å. A site of Al, which in the perfect crystal has 4 neighbours at a mean 2.46 Å, is empty, with 1 As at 2.20 Å and 3 As at 2.40 to 2.56 Å from its middle. A second has the same distances.", "nearest_atoms_Å": ["Al -0.19 0.43 -0.43", "Ti 2.02 -1.08 1.08", "As -2.18 3.01 2.37", "As -2.18 -2.37 -3.01", "As -2.51 0.31 -0.31", "As 0.52 0.25 2.41", "As 0.52 0.38 -2.99", "As 0.52 -2.41 -0.25", "As 0.52 2.99 -0.38", "As 3.40 -2.56 2.56", "As 3.37 0.42 -0.42"]}, "Bader_charges_and_volumes_in_r²SCAN": "Ti +1.49 e and 12.0 Å³; Al +1.89 e and 8.8 Å³", "elastic_dipole_eV": {"r²SCAN": [-0.8, -6.3, -6.3, -2.1, -1.6, 1.6], "HSE06": [-1.6, -7.1, -7.1, -2.3, -1.6, 1.6], "PBEsol": [-4.7, -9.0, -9.0, -2.4, -1.6, 1.6]}, "relaxation_volume_Å3": {"r²SCAN": -9.4, "HSE06": -11.1, "PBEsol": -16.8}, "relaxation_volume_with_the_Fermi_level_at_the_conduction_band_Å3": {"r²SCAN": -3.1, "HSE06": -4.3, "PBEsol": -9.3}}, "hop": {"largest_moves_between_its_ends": "Al by (0.0, 2.7, 2.7) Å", "barrier_eV": {"r²SCAN": 1.69, "HSE06": 1.68, "PBEsol": 1.44}, "migration_dipole_eV": {"r²SCAN": [2.1, -3.4, -3.4, -2.1, -1.6, 1.6], "HSE06": [1.8, -3.7, -3.7, -2.3, -1.6, 1.6], "PBEsol": [1.2, -3.2, -3.2, -2.4, -1.6, 1.6]}, "migration_volume_Å3": {"r²SCAN": -3.4, "HSE06": -4.0, "PBEsol": -3.8}, "slopes_of_the_barrier": {"meV_per_%_of_biaxial_strain": {"(0 0 1), (0 1 0)": {"r²SCAN": -19, "HSE06": -16, "PBEsol": -12}, "(1 0 0)": {"r²SCAN": 88, "HSE06": 91, "PBEsol": 75}}, "meV_per_%_of_strain_under_uniaxial_stress": {"[1 1 0], [1 0 -1]": {"r²SCAN": -26, "HSE06": -24, "PBEsol": -22}, "[1 -1 0], [1 0 1]": {"r²SCAN": 7, "HSE06": 9, "PBEsol": 11}, "[0 1 1]": {"r²SCAN": 65, "HSE06": 68, "PBEsol": 62}, "[0 1 -1]": {"r²SCAN": 22, "HSE06": 21, "PBEsol": 12}}}, "classical_rates_with_an_assumed_prefactor_of_1e13_per_s": {"at_400_°C": {"log10_of_hops_per_s": {"r²SCAN": 0.4, "HSE06": 0.4, "PBEsol": 2.2}, "factor_at_1_GPa_of_pressure": {"r²SCAN": 1.4, "HSE06": 1.5, "PBEsol": 1.5}, "range_of_the_methods_in_decades": 1.9}}}, "agreement_of_the_methods": "Each of the defect's volumes and slopes has 3 methods. Of the 11 that aren't close to zero, they differ on the sign of 1 (the volume of the lowest form at the conduction band), and their range is a median 38% of the largest size.", "series_in_r²SCAN": {"hydrostatic_pressure": {"volume_change_%": [-1.5, 0.0, 1.5], "pressure_GPa": [1.17, 0.0, -1.1], "lowest_form": {"mean_distance_from_Ti_to_its_4_nearest_As_Å": [2.463, 2.472, 2.481], "mean_distance_from_an_empty_site_of_Al_to_its_neighbours_Å": [2.256, 2.297, 2.339]}, "saddle": {"mean_distance_from_Ti_to_its_4_nearest_As_Å": [2.45, 2.457, 2.465], "mean_distance_from_an_empty_site_of_Al_to_its_neighbours_less_any_that_has_left_its_site_Å": [2.375, 2.405, 2.436]}, "barrier_eV": [1.66, 1.686, 1.708]}, "biaxial_strain_on_(0 0 1)_unless_another_is_named": {"strain_%": [-2.0, -1.0, 0.0, 1.0, 2.0], "stress_GPa": [-2.55, -1.23, 0.0, 1.15, 2.24], "volume_change_per_unit_strain": 1.05, "lowest_form": {"plane": ["(0 0 1)", "(0 0 1)", null, "(0 1 0)", "(0 1 0)"], "mean_distance_from_Ti_to_its_4_nearest_As_Å": [2.462, 2.467, 2.472, 2.479, 2.485], "mean_distance_from_an_empty_site_of_Al_to_its_neighbours_Å": [2.243, 2.27, 2.297, 2.327, 2.359]}, "saddle": {"plane": ["(1 0 0)", "(1 0 0)", null, "(0 0 1)", "(0 0 1)"], "mean_distance_from_Ti_to_its_4_nearest_As_Å": [2.448, 2.453, 2.457, 2.463, 2.468], "mean_distance_from_an_empty_site_of_Al_to_its_neighbours_less_any_that_has_left_its_site_Å": [2.361, 2.382, 2.405, 2.431, 2.452]}, "barrier_eV": [1.505, 1.598, 1.686, 1.652, 1.6]}, "uniaxial_stress_along_[1 1 0]_unless_another_is_named": {"strain_%": [-1.0, 0.0, 1.0], "stress_GPa": [-1.2, 0.0, 1.15], "volume_change_per_unit_strain": 0.52, "lowest_form": {"direction": ["[1 -1 0]", null, "[1 1 0]"], "mean_distance_from_Ti_to_its_4_nearest_As_Å": [2.471, 2.472, 2.476], "mean_distance_from_an_empty_site_of_Al_to_its_neighbours_Å": [2.285, 2.297, 2.313]}, "saddle": {"direction": ["[0 1 1]", null, "[1 1 0]"], "mean_distance_from_Ti_to_its_4_nearest_As_Å": [2.457, 2.457, 2.46], "mean_distance_from_an_empty_site_of_Al_to_its_neighbours_less_any_that_has_left_its_site_Å": [2.391, 2.405, 2.417]}, "barrier_eV": [1.636, 1.686, 1.67]}}, "run_times": ["r²SCAN relaxation and search for lower states of the perfect supercell, in the DFT code (256 atoms): 180 s on 32 vCPUs (AMD EPYC).", "r²SCAN relaxation and search for lower states, in the DFT code (255 atoms): 700 s on 32 vCPUs (AMD EPYC 9755).", "r²SCAN relaxations and searches for lower states under strain of the perfect supercell, in the DFT code, 7 runs (256 atoms): 453 to 1,077 s each on 32 vCPUs (AMD EPYC, AMD EPYC 9755, Intel Xeon).", "r²SCAN relaxations and searches for lower states under strain, in the DFT code (255 atoms): 4,086 s on 32 vCPUs (AMD EPYC).", "r²SCAN saddle search and search for lower states, in the DFT code (255 atoms): 1,751 s on 32 vCPUs (AMD EPYC 9755).", "r²SCAN saddle searches and searches for lower states under strain, in the DFT code (255 atoms): 6,710 s on 32 vCPUs (AMD EPYC).", "HSE06 relaxation and search for lower states of the perfect supercell, in the DFT code (256 atoms): 62 s on one H200.", "HSE06 relaxation and search for lower states, in the DFT code (255 atoms): 88 s on one H100.", "HSE06 saddle search and search for lower states, in the DFT code (255 atoms): 81 s on one H100.", "PBEsol relaxation and search for lower states of the perfect supercell, in the DFT code (256 atoms): 256 s on 16 vCPUs (AMD EPYC).", "PBEsol relaxation and search for lower states, in the DFT code (255 atoms): 474 s on 16 vCPUs (AMD EPYC 9755).", "PBEsol saddle search and search for lower states, in the DFT code (255 atoms): 526 s on 16 vCPUs (AMD EPYC 9755)."]}